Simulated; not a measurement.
{"formula": "CrMnB3", "space_group": "Cmcm", "property": "relaxed structure and formation energy", "method": {"name": "r²SCAN", "program": "dft", "known_error": "On magnetic metals in our tests, it missed measured formation enthalpies by 0.08 eV per atom and volumes by 2% on average. Its competing phases and elements may have used one too. Put on one zero, their energies agreed within 0.13 meV per atom in nine of ten, but about one magnetic run in fifty ended in another state."}, "notes": ["A learned potential took the relaxation's first steps, and DFT finished it. No distortion of lower symmetry was looked for, except any that an order of spins or orbitals brings, so the crystal may be unstable against one.", "The hull is built from a list of measured and predicted phases of these elements, in the same method. Most of those were relaxed by a learned potential and then loosely by DFT, which in a few left the potential's cell as it was.", "In our tests the cohesive energies of 22 transition metals missed by 0.4 eV per atom on average, and a compound carries its elements' errors in proportion.", "The states at the Fermi level are averaged over about 0.1 eV.", "A label such as B1 counts that element's sites, in the structure's order.", "Our list of phases has no other structure of this formula, so none was compared.", "r²SCAN puts the magnetic metals Cr, Fe and Co too low in energy beside many of their compounds, so one that has been made can seem unstable, most of all where that element is among its competing phases. In our tests, the formation energies of CoSb, Co₂P, Zr₂Co, HfCo₂, FeGe, FeSi and Cr₃Si lay about 0.1 to 0.2 eV per atom above measured ones, but those of Pt's alloys with Cr or Fe (CrPt₃, FePt, FePt₃ and Fe₃Pt) lay about as far below.", "r²SCAN can give a metal moments that are too large, or that the real one lacks, and can choose the wrong order."], "caution": "Some of these results are doubtful; see the notes after them.", "values": {"formation_energy_eV_per_atom": -0.403, "energy_above_hull_meV_per_atom": 0, "cohesive_energy_eV_per_atom": 5.46, "band_gap_eV": 0.0, "states_at_fermi_level_per_eV_per_atom": 0.34, "unenhanced_sommerfeld_coefficient_mJ_per_K2_per_mol_of_atoms": 0.81, "density_g_per_cm3": 5.78, "volume_Å3_per_atom": 8.01, "magnetic_order": "antiferromagnetic", "kind_of_order_is_decided_in_this_method": false, "net_moment_μB_per_formula_unit": 0.0, "dimensions_of_bonding": 3, "is_polar": false, "nearest_neighbours_Å": {"B–B": 1.7, "Mn–B": 2.14, "Cr–B": 2.29}, "neighbours": {"Cr": "12 B (10 at 2.29 and 2 at 2.35 Å), 2 Mn at 2.78 Å and 6 Cr (2 at 2.95, 2 at 2.96 and 2 at 3.05 Å)", "Mn": "7 B (2 at 2.14, 1 at 2.19 and 4 at 2.20 Å), 8 Mn (4 at 2.67, 2 at 2.96 and 2 at 3.05 Å) and 2 Cr at 2.78 Å", "B1": "3 B (1 at 1.70 and 2 at 1.75 Å), 2 Mn at 2.14 Å and 4 Cr at 2.29 Å", "B2": "3 B (1 at 1.70 and 2 at 1.71 Å) and 6 Cr at 2.29 Å", "B3": "2 B at 1.75 Å (115° apart), 5 Mn (1 at 2.19 and 4 at 2.20 Å) and 2 Cr at 2.35 Å"}, "lowest_mixture_of_other_formulas": [{"formula": "CrMn2B4", "space_group": "Immm", "share_of_atoms": 0.7, "formation_energy_eV_per_atom": -0.42, "structure_is_by_analogy": true}, {"formula": "CrB2", "space_group": "P6/mmm", "share_of_atoms": 0.3, "formation_energy_eV_per_atom": -0.351, "structure_is_from": "the Materials Project"}], "energy_above_that_mixture_meV_per_atom": -4}, "structure": {"cell": {"a": 3.05, "b": 17.763, "c": 2.958}, "sites": [["Cr", "4c", 0, 0.0718, 0.25], ["Mn", "4c", 0, 0.7957, 0.25], ["B", "4c", 0, 0.3805, 0.25], ["B", "4c", 0, 0.4759, 0.25], ["B", "4c", 0, 0.6725, 0.25]], "relaxed_in": "r²SCAN", "before_relaxation": {"source": "a calculated one from the Open Quantum Materials Database", "space_group": "Cmcm", "cell": {"a": 2.963, "b": 17.813, "c": 2.951}, "sites": [["Cr", "4c", 0, 0.0728, 0.25], ["Mn", "4c", 0, 0.797, 0.25], ["B", "4c", 0, 0.3792, 0.25], ["B", "4c", 0, 0.476, 0.25], ["B", "4c", 0, 0.6754, 0.25]]}}, "notes_on_the_results": {"notes": ["The formation energy is relative to antiferromagnetic bcc Cr, antiferromagnetic δ-Mn (lower in r²SCAN than its usual form) and α-rhombohedral B.", "The relaxed crystal is itself among the listed phases, one from OQMD.", "The magnetic order is undecided, since the lowest states are too close to rank with confidence."]}, "run_times": {"relaxation_and_ground_state": ["The learned potential PET-OMat, first guess at the structure, which DFT may not use (10 atoms): 10 s on 4 vCPUs (AMD EPYC).", "r²SCAN single point, 12 runs (10 atoms): from 9 s (120 k-points, spin-polarised) to 26 s (640 k-points, spin-polarised, light settings) on 4 vCPUs (AMD EPYC), summing to 3.5 min.", "r²SCAN single point, 19 runs (spin-polarised): from 9 s (10 atoms, 800 k-points, light settings) to 22 s (20 atoms, 400 k-points, light settings) on 16 vCPUs (AMD EPYC), summing to 4.2 min.", "r²SCAN relaxation, 5 runs (7 steps): from 13 s (10 atoms, 528 k-points, spin-polarised) to 44 s (20 atoms, 288 k-points, spin-polarised) on 16 vCPUs (AMD EPYC), summing to 1.8 min.", "r²SCAN single point with band energies (20 atoms, 528 k-points, bands at 268 k-points, spin-polarised): 34 s on 16 vCPUs (AMD EPYC).", "Together these used 2.0 vCPU-hours."]}}